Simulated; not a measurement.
{"formula": "BaGa4Se7", "space_group": "Pc", "property": "surface energy and band edges", "of": {"face": "(1 0 0)", "terminations": ["Se, with Se at 0.22 Å and Ga2Se at 1.44 Å beneath it as cut", "BaSe, with Ga at 0.49 Å beneath it as cut"]}, "method": {"name": "r²SCAN+rVV10 on a slab", "program": "dft"}, "notes": ["The cut breaks 8.3 Ba–Se (3.41 to 3.87 Å) and 2.1 Ga–Se (2.46 Å) bonds per nm², besides 2.1 Ba–Se (4.13 Å) contacts, for the two new faces together.", "The slab's two sides differ, so its energy and stress are their means, and any pair of numbers is in the order of the terminations.", "The slab is bare and stoichiometric. A learned potential (PET-OMat) chose its cut.", "The remaining notes are on the crystal's structure and ground state.", "The gap in r²SCAN+rVV10 is typically 20 to 30% too narrow, by our tests."], "caution": "Some of these results are doubtful; see the notes after them.", "structure": {"cell": {"a": 7.648, "b": 6.523, "c": 14.711, "beta": 121.09}, "sites": [["Ba", "2a", 0, 0.1457, 0], ["Ga", "2a", 0.0737, 0.3431, 0.3194], ["Ga", "2a", 0.3287, 0.1359, 0.8219], ["Ga", "2a", 0.558, 0.3351, 0.3059], ["Ga", "2a", 0.5669, 0.4896, 0.0471], ["Se", "2a", 0.2387, 0.3928, 0.5048], ["Se", "2a", 0.2366, 0.481, 0.7373], ["Se", "2a", 0.4673, 0.0097, 0.2231], ["Se", "2a", 0.5622, 0.1339, 0.0082], ["Se", "2a", 0.7492, 0.4696, 0.7429], ["Se", "2a", 0.7826, 0.3514, 0.4929], ["Se", "2a", 0.9968, 0.0041, 0.7672]], "relaxed_in": "r²SCAN+rVV10", "starting_structure": "a measured one from the Crystallography Open Database", "slab": {"atoms": 72, "thickness_A": 19.6, "surface_cell": {"a": 6.52, "b": 14.71, "gamma": 90.0}}}, "values": {"mean_surface_energy_J_per_m2": null, "ionisation_energy_eV": null, "electron_affinity_eV": null}, "ground_state": {"method": "r²SCAN+rVV10", "program": "dft", "energy_above_hull_meV_per_atom": 2, "magnetic_order": "none"}, "notes_on_the_results": {"notes": ["As cut, the slab has an electric field inside, from a polar cut or from charge that passes between its sides, and it wasn't relaxed. Another termination of this face needn't have one. Such a field tilts a slab's levels, and makes its energy depend on its thickness. So its figures are unreliable, and none is given as a value."], "on_the_method": {"known_error": "None applies, since it gives no value."}}, "run_times": {"this_property": ["The learned potential PET-OMat, first guess at the structure, which DFT may not use (24 atoms): 14 s on 4 vCPUs (AMD EPYC).", "The learned potential PET-OMat, screening and relaxations of candidate slabs, 7 runs: from 1.7 min (at most 128 atoms, 1 face) to 10 min (at most 128 atoms, 12 faces) on 16 vCPUs, summing to 29 min.", "r²SCAN+rVV10 single point, 37 runs: from 11 s (48 atoms, 2 k-points, cell with vacuum) to 13 min (120 atoms, 24 k-points, cell with vacuum) on 16 vCPUs (AMD EPYC), summing to 98 min.", "r²SCAN+rVV10 relaxation in a fixed cell, 7 runs (cell with vacuum): from 70 s (48 atoms, 6 k-points, 7 steps) to 5.7 min (72 atoms, 15 k-points, 6 steps) on 16 vCPUs (AMD EPYC), summing to 17 min.", "r²SCAN+rVV10 single point with band energies, 3 runs (72 atoms, bands at 17 k-points, cell with vacuum): from 3.5 min (6 k-points) to 7.3 min (32 k-points) on 16 vCPUs (AMD EPYC), summing to 15 min.", "r²SCAN+rVV10 single point with band energies (24 atoms, 18 k-points, bands at 1 k-point): 23 s on 4 vCPUs (AMD EPYC).", "HSE06 single point with band energies (24 atoms, 18 k-points, bands at 3 k-points): 47 s on 32 vCPUs (AMD EPYC).", "HSE06 single point, 3 runs (48 atoms, cell with vacuum): from 88 s (2 k-points) to 9.3 min (6 k-points) on 16 vCPUs (AMD EPYC), summing to 12 min.", "Together these used 46 vCPU-hours.", "These runs were for 10 cuts of its faces together."]}}